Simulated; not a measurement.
{"formula": "TaRu5Ga4", "space_group": "P4/mmm", "property": "Mössbauer parameters", "of": {"nucleus": "99Ru"}, "method": {"name": "r²SCAN", "program": "dft", "known_error": "In our tests its isomer shifts missed 11 measured ones by 0.06 mm/s on average, of a range of 1.9."}, "notes": ["The parameters are for atoms at rest. Velocities are for the γ ray of 89.4 keV. The coupling is eQVzz, for the excited level's tabulated quadrupole moment Q of +231 mb (Stone, IAEA, INDC(NDS)-0833, 2021). A site's number counts its element's sites in the structure's order.", "The hyperfine field rests on the calculated magnetic order, leaves out its orbital and dipolar parts, which can be as large, and isn't given as a value. In our tests on two oxides, with parallel spins, it was 0.9 and 2.9 times the measured one.", "The isomer shift is against Ru metal, from the density at the nucleus by a straight line that is fitted to the measured shifts of 11 sites. Four of those are complex ions, which we calculated in salts of our own choice. We haven't compared this nucleus's calculated couplings with measured ones.", "Spin–orbit coupling is left out, which can move the gradients at and beside Ta. In our tests it moved some heavy elements' by next to nothing, and Bi's in Bi₂Se₃ by over half.", "The gradients are those of the magnetic state, whose order, uneven filling of the orbitals or slight distortion can give a site a gradient or an asymmetry that the structure's symmetry forbids."], "caution": "The crystal's structure or ground state is in some doubt; see the notes after the results.", "structure": {"cell": {"a": 3.062, "c": 14.918}, "sites": [["Ta", "1a", 0, 0, 0], ["Ru", "1d", 0.5, 0.5, 0.5], ["Ru", "2h", 0.5, 0.5, 0.1031], ["Ru", "2h", 0.5, 0.5, 0.3008], ["Ga", "2g", 0, 0, 0.2075], ["Ga", "2g", 0, 0, 0.4017]], "relaxed_in": "r²SCAN", "starting_structure": "a calculated one from the Alexandria database"}, "values": {"sites": {"Ru1": {"isomer_shift_mm_per_s": -0.61, "quadrupole_coupling_mm_per_s": -0.15, "Vzz_1e21_V_per_m2": -1.97, "asymmetry": 0, "Vzz_axis": "along c", "contact_hyperfine_field_T": null}, "Ru2": {"isomer_shift_mm_per_s": -0.28, "quadrupole_coupling_mm_per_s": -0.29, "Vzz_1e21_V_per_m2": -3.79, "asymmetry": 0, "Vzz_axis": "along c (towards a neighbouring Ru)", "contact_hyperfine_field_T": null}, "Ru3": {"isomer_shift_mm_per_s": -0.61, "quadrupole_coupling_mm_per_s": -0.13, "Vzz_1e21_V_per_m2": -1.73, "asymmetry": 0, "Vzz_axis": "along c", "contact_hyperfine_field_T": null}}, "mean_isomer_shift_mm_per_s": -0.48}, "ground_state": {"method": "r²SCAN", "program": "dft", "energy_above_hull_meV_per_atom": 57, "magnetic_order": "ferromagnetic", "kind_of_order_is_decided_in_this_method": false}, "notes_on_the_results": {"notes": ["At Ru1, a coarser mesh of k-points changes the quadrupole coupling by 0.01 mm/s.", "At Ru1 the calculation gives a contact hyperfine field of −4.0 T, counted as positive along the crystal's net spin moment.", "At Ru2 the calculation gives a contact hyperfine field of −0.1 T, counted as positive along the crystal's net spin moment.", "At Ru3, a coarser mesh of k-points changes the quadrupole coupling by 0.01 mm/s.", "At Ru3 the calculation gives a contact hyperfine field of −1.9 T, counted as positive along the crystal's net spin moment.", "By Löwdin's projections, Ru1's d orbitals hold 7.54 electrons, and dxy + dx²−y² − (dxz + dyz)/2 − dz² is −0.04, with z along the axis of Vzz; Ru2's d orbitals hold 7.41 electrons, and dxy + dx²−y² − (dxz + dyz)/2 − dz² is −0.03, with z along the axis of Vzz; Ru3's d orbitals hold 7.54 electrons, and dxy + dx²−y² − (dxz + dyz)/2 − dz² is +0.01, with z along the axis of Vzz. These counts move charge from anions to cations, so they compare only between sites with like neighbours, and to about 0.03 electron. A positive imbalance makes Vzz more positive, but uneven p orbitals, which aren't counted, often outweigh it.", "The remaining notes are on the crystal's structure and ground state.", "The magnetic order is undecided, since the lowest states are too close to rank with confidence. DFT often gives a metal weak moments that the real one lacks, so this one's may not be real."]}, "run_times": {"this_property": ["r²SCAN single point with electric field gradients, 2 runs (10 atoms, spin-polarised): 60 s (1,350 k-points) and 65 s (2,888 k-points) on 16 vCPUs (AMD EPYC).", "r²SCAN single point (10 atoms, 676 k-points, spin-polarised): 35 s on 16 vCPUs (AMD EPYC).", "Together these used 43 vCPU-minutes."]}}